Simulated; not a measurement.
{"formula": "Ni7PdSi8", "space_group": "P-1", "property": "Bader charges", "method": {"name": "r²SCAN, with Bader's analysis of the density", "program": "our DFT code", "known_error": "In our tests on over 100 crystals, our DFT code's and VASP's mean charges of an element differed by 0.01 e in the median, and by about 0.3 e at most, in perchlorates, where our DFT code's match a calculation with all the electrons."}, "notes": ["Sites are numbered by element in the order of the structure's list, and are given only where an element's atoms differ by 0.05 e or more.", "A Bader charge is not an oxidation state: in a salt it's usually smaller, and in an alloy it also counts how the atoms share the space.", "Our own script averages the atoms' charges, and gives any maximum of the density on a bond between two like atoms of a non-metal or metalloid to those atoms.", "Electrons between the atoms, as in an electride, count as an atom's unless the density has a maximum there."], "values": {"mean_charges_e": {"Ni": -0.47, "Pd": -0.88, "Si": 0.52}, "charges_of_unlike_sites_e": {"Ni1": -0.51, "Ni2": -0.45, "Ni3": -0.42, "Ni4": -0.46, "Ni5": -0.48, "Ni6": -0.44, "Ni7": -0.54, "Si1": 0.56, "Si2": 0.49, "Si3": 0.5, "Si4": 0.61, "Si5": 0.49, "Si6": 0.47, "Si7": 0.56, "Si8": 0.5}, "mean_basin_volumes_Å3": {"Ni": 12.1, "Pd": 16.5, "Si": 11.9}}, "structure": {"cell": {"a": 7.653, "b": 7.67, "c": 8.481, "alpha": 114.39, "beta": 114.27, "gamma": 94.95}, "sites": [["Ni", "2i", 0.029, 0.3393, 0.3773], ["Ni", "2i", 0.1616, 0.9668, 0.6213], ["Ni", "2i", 0.2247, 0.9147, 0.1267], ["Ni", "2i", 0.2777, 0.5907, 0.8701], ["Ni", "2i", 0.3405, 0.5273, 0.3751], ["Ni", "2i", 0.4137, 0.2195, 0.1277], ["Ni", "2i", 0.4686, 0.1564, 0.6196], ["Pd", "2i", 0.0921, 0.2783, 0.8748], ["Si", "2i", 0.064, 0.6349, 0.382], ["Si", "2i", 0.1118, 0.1894, 0.1309], ["Si", "2i", 0.1414, 0.0673, 0.3821], ["Si", "2i", 0.2111, 0.622, 0.1345], ["Si", "2i", 0.3063, 0.8897, 0.8744], ["Si", "2i", 0.3629, 0.4448, 0.6257], ["Si", "2i", 0.4016, 0.3053, 0.8747], ["Si", "2i", 0.4418, 0.8598, 0.6236]], "relaxed_in": "r²SCAN", "starting_structure": "an ordered model of a disordered alloy, made by putting other elements into a structure from the Materials Project or the Crystallography Open Database and relaxing it with the learned potential PET-OMat"}, "ground_state": {"method": "r²SCAN", "program": "our DFT code", "energy_above_hull_meV_per_atom": 21, "magnetic_order": "none"}, "run_times": {"this_property": ["Our DFT code, r²SCAN single point with Bader charges (32 atoms, 294 k-points): 1.9 min on 16 vCPUs (AMD EPYC)."]}}